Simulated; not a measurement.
{"formula": "Cr4GeS8", "space_group": "F-43m", "property": "surface energy and band edges", "of": {"face": "(1 1 1)", "terminations": ["Ge, with 4 S at 0.77 Å beneath it as cut", "Cr, with 4 S at 1.31 Å beneath it as cut"]}, "method": {"name": "r²SCAN on a slab, with HSE06 for the band edges that are marked so", "program": "dft", "known_error": "Magnets with a gap are untested, and on ten faces of other crystals ionisation energies were on average 0.8 eV too low in r²SCAN and 0.4 eV off in HSE06, and up to 1.7 and 1.1 too low."}, "notes": ["The slab was started in the crystal's magnetic order, and no other was tried at the face.", "The moments are sizes, for each element's outermost atoms, however deep those lie. Each is within a sphere whose radius is about 0.4 of its atom's shortest bond, so a change in that bond at the face changes the value by that alone.", "The cut breaks 7.1 Cr–S (2.50 Å) and 2.4 Ge–S (2.28 Å) bonds per nm², for the two new faces together.", "The slab's two sides differ, so its energy and stress are their means, and any pair of numbers is in the order of the terminations.", "The slab's atoms weren't shaken in DFT, so any distortion that orders the orbitals at the face may have been missed. In our tests with a U on six faces whose ions have a choice of orbitals, shaking lowered two surface energies, by 12 and 23%.", "The slab is bare and stoichiometric. A learned potential (PET-OMat) chose its cut and starting positions, from which r²SCAN relaxed it, with its middle held. A reconstruction may have been missed.", "The remaining notes are on the crystal's structure and ground state.", "r²SCAN can choose the wrong magnetic order, or give one to a crystal that really has none."], "caution": "Some of these results are doubtful; see the notes after them.", "structure": {"cell": {"a": 9.866}, "sites": [["Cr", "16e", 0.385, 0.385, 0.385], ["Ge", "4a", 0, 0, 0], ["S", "16e", 0.1333, 0.1333, 0.1333], ["S", "16e", 0.6201, 0.6201, 0.6201]], "relaxed_in": "r²SCAN", "starting_structure": "a calculated one, made by putting other elements into a structure from the Materials Project or the Crystallography Open Database and relaxing it with the learned potential PET-OMat", "slab": {"atoms": 78, "thickness_A": 17.1, "surface_cell": {"a": 7.01, "b": 12.03, "gamma": 90.0}}}, "values": {"mean_surface_energy_J_per_m2": 0.54, "ionisation_energy_eV": [6.4, 4.7], "electron_affinity_eV": [6.04, 4.34], "ionisation_energy_hse06_eV": [7.0, 5.08], "electron_affinity_hse06_eV": [6.16, 4.24], "mean_tensile_surface_stress_averaged_over_directions_N_per_m": 0.0, "outer_atoms_move_out_from_slab_middle_A": [{"Ge": -1.47}, {"Cr": -0.26}], "moment_within_spheres_of_topmost_atoms_μB": [{"Cr": 2.6}, {"Cr": 2.56}], "their_moment_within_spheres_in_the_crystal_μB": [{"Cr": 2.57}, {"Cr": 2.57}]}, "ground_state": {"method": "r²SCAN", "program": "dft", "energy_above_hull_meV_per_atom": 19, "magnetic_order": "antiferromagnetic"}, "notes_on_the_results": {"notes": ["Relaxing moves Ge atoms by up to 1.5 Å, so the values are of a face that has rearranged, and may no longer end as it was cut.", "The remaining notes are on the crystal's structure and ground state.", "In its magnetic order, a distortion strains the crystal by up to 0.8% and shifts atoms by up to 0.04 Å, which is averaged out in the structure that is given.", "Without a U, the gap in r²SCAN of a compound with moments on an open d shell can be several times too narrow."]}, "run_times": {"this_property": ["The learned potential PET-OMat, first guess at the structure, which DFT may not use (26 atoms): 7 s on 4 vCPUs (Intel Xeon).", "The learned potential PET-OMat, screening and relaxations of candidate slabs, 4 runs: from 65 s (at most 96 atoms, 1 face) to 4.4 min (at most 200 atoms, 2 faces) on 16 vCPUs, summing to 9.5 min.", "r²SCAN relaxation in a fixed cell, 6 runs (spin-polarised, cell with vacuum): from 75 s (52 atoms, 16 k-points, 5 steps) to 5.6 min (78 atoms, 12 k-points, 4 steps) on 16 vCPUs (Intel Xeon), summing to 19 min.", "r²SCAN single point, 15 runs (spin-polarised): from 19 s (26 atoms, 4×4×4 k-mesh) to 4.5 min (78 atoms, 40 k-points, cell with vacuum) on 16 vCPUs (Intel Xeon), summing to 21 min.", "r²SCAN single point with band energies, 4 runs (spin-polarised): from 15 s (26 atoms, 48 k-points, bands at 1 k-point) to 7.4 min (78 atoms, 12 k-points, bands at 14 k-points, cell with vacuum) on 16 vCPUs (Intel Xeon), summing to 12 min.", "r²SCAN single point with band energies (26 atoms, 3×3×3 k-mesh, bands at 1 k-point, spin-polarised): 35 s on 4 vCPUs (Intel Xeon).", "HSE06 single point with band energies (26 atoms, 3×3×3 k-mesh, bands at 4 k-points, spin-polarised): 89 s on 16 vCPUs (Intel Xeon).", "HSE06 single point with band energies (26 atoms, 3×3×3 k-mesh, bands at 4 k-points, spin-polarised): 61 s on 32 vCPUs (Intel Xeon).", "PBEsol+U single point, 6 runs (26 atoms, 8 k-points, spin-polarised): 15 to 22 s each on 4 vCPUs (AMD EPYC), summing to 1.9 min.", "PBEsol+U search for the lowest filling of the orbitals (26 atoms, 8 k-points, spin-polarised, light settings): 35 s on 4 vCPUs (AMD EPYC).", "HSE06 single point, 3 runs (52 atoms, spin-polarised, cell with vacuum): from 4.0 min (9 k-points) to 13 min (6 k-points) on 16 vCPUs (Intel Xeon), summing to 25 min.", "Together these used 24 vCPU-hours.", "These runs were for 3 cuts of its faces together."]}}